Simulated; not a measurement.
{"material": "amorphous Al₀.₈La₀.₂O₁.₅ on monolayer WSe₂", "family": "amorphous insulators on monolayer channels", "design": {"channel": "WSe2", "host": "Al", "guest": "La", "share": 0.2, "nitrogen": 0}, "what": "one cell of amorphous Al₀.₈La₀.₂O₁.₅", "formula": "Al37La9O69", "method": "Quenched from the melt with the learned potential PET-MAD, which also gave the vibrations, and relaxed with its cell in r²SCAN (our DFT code). The gap with vibrations is from one snapshot, so its difference from the gap at rest is noisy. A gap is at Γ. It passes over one filled level for every 20 anions, and up to as many empty ones that are spread over fewer than ten atoms. Our DFT code is version 0.2.0, and VASP is version 6.6.1, in our patched build r10. PET-MAD gives forces in two ways, as the gradient of its energy and by a quicker direct prediction, which needn't agree with it. This cell was quenched with the gradient, and the glasses in the method's own check against measurements with the direct forces. The optical permittivity is from r²SCAN in VASP.", "check_against_measurements": {"summary": "This method failed its check, against 20 barriers for holes by photoemission on MoS₂ and WS₂ of one or more layers. A change of insulator was 1.31 eV off (root mean square), where 0.5 was allowed and predicting no change gives 1.28. The values were 1.0 eV off, and the worst, one each of TiO₂ and ZnO, 2.5 eV. Three changes of channel on silica were 0.95 eV off, against 0.57. Six conduction edges by internal photoemission were from 0.4 eV too low to 1.4 eV too high. These figures are from before hydrogen was tethered to the anions in the melt. The channel's gap, which the barrier for electrons subtracts, is unchecked, as are the density, the permittivity and the bonds.", "properties": {}}, "caveats": ["By our own rule, a cell is partly crystallised if its cations' strongest Bragg peak is over half a perfect crystal's. Glassy ones have 0.15 to 0.4 of it, and some lie between.", "The hybrid's gaps of these glasses can miss those of real films by about 2 eV either way. Silica's is 9.9 eV against a measured 8.9 (Afanas'ev and Stesmans, 2000)."], "quench_ps": 13.8, "partly_crystallised": false, "density_g_cm3": 3.582, "optical_permittivity_zz": 2.871, "gap_ev": {"r2scan": 4.317, "hse06": 5.396, "dielectric_dependent_pbe0": 7.072, "dielectric_dependent_pbe0_with_vibrations": 6.726}, "cations": {"Al": {"anions_around": 4.243, "median_bond_angstrom": 1.777}, "La": {"anions_around": 7.222, "median_bond_angstrom": 2.546}}, "largest_force_left_ev_angstrom": 0.044, "structure_from_learned_potential": {"lattice_angstrom": [[11.576, 0.0, 0.0], [0.0, 11.576, 0.0], [0.0, 0.0, 11.576]], "sites_fractional": [["O", 0.8059, 0.3344, 0.3389], ["O", 0.9066, 0.0778, 0.6304], ["O", 0.9272, 0.7756, 0.7907], ["O", 0.0874, 0.6685, 0.3308], ["Al", 0.019, 0.114, 0.9916], ["O", 0.8998, 0.5465, 0.7293], ["O", 0.1334, 0.2006, 0.0176], ["Al", 0.7441, 0.1795, 0.968], ["Al", 0.8096, 0.8498, 0.8435], ["Al", 0.5925, 0.9139, 0.7847], ["O", 0.1085, 0.2756, 0.2445], ["Al", 0.5249, 0.1665, 0.6718], ["Al", 0.3899, 0.0316, 0.8127], ["O", 0.3652, 0.1836, 0.7166], ["Al", 0.7713, 0.1029, 0.7026], ["O", 0.4586, 0.0848, 0.554], ["Al", 0.7482, 0.5238, 0.6598], ["Al", 0.6163, 0.7144, 0.6091], ["Al", 0.2228, 0.839, 0.6844], ["Al", 0.9571, 0.677, 0.6768], ["O", 0.8056, 0.1129, 0.3941], ["O", 0.7026, 0.0419, 0.015], ["O", 0.4425, 0.7083, 0.2593], ["O", 0.4382, 0.2452, 0.3377], ["Al", 0.2918, 0.8851, 0.4378], ["Al", 0.6291, 0.6694, 0.9283], ["O", 0.772, 0.6108, 0.956], ["O", 0.1702, 0.49, 0.1221], ["O", 0.4793, 0.3717, 0.5148], ["O", 0.8554, 0.8682, 0.9905], ["O", 0.4526, 0.8904, 0.8657], ["Al", 0.4619, 0.5023, 0.5908], ["O", 0.1353, 0.1453, 0.6523], ["La", 0.2278, 0.7162, 0.1837], ["La", 0.0406, 0.8535, 0.4587], ["O", 0.3428, 0.0723, 0.1856], ["Al", 0.3921, 0.7494, 0.8891], ["Al", 0.0406, 0.5432, 0.0679], ["O", 0.2259, 0.9043, 0.0632], ["O", 0.3311, 0.2914, 0.1249], ["O", 0.8277, 0.8665, 0.435], ["O", 0.3524, 0.4626, 0.693], ["O", 0.8288, 0.658, 0.3272], ["O", 0.2584, 0.2493, 0.5099], ["Al", 0.3585, 0.3308, 0.4293], ["La", 0.631, 0.2286, 0.4129], ["O", 0.2482, 0.0225, 0.4689], ["O", 0.2923, 0.3374, 0.883], ["O", 0.3488, 0.0923, 0.9514], ["O", 0.6702, 0.7889, 0.8425], ["La", 0.1556, 0.0677, 0.2559], ["Al", 0.2769, 0.2316, 0.9895], ["Al", 0.662, 0.3265, 0.8368], ["La", 0.817, 0.7102, 0.1282], ["O", 0.5887, 0.5674, 0.6454], ["La", 0.1583, 0.4919, 0.7974], ["O", 0.6683, 0.3054, 0.9859], ["O", 0.2562, 0.7646, 0.8174], ["O", 0.9939, 0.4695, 0.4088], ["O", 0.2088, 0.8669, 0.3126], ["Al", 0.9618, 0.5849, 0.3222], ["Al", 0.1196, 0.273, 0.5703], ["O", 0.7299, 0.4528, 0.8004], ["Al", 0.5261, 0.9534, 0.513], ["O", 0.7524, 0.9529, 0.2046], ["O", 0.7629, 0.2037, 0.8169], ["O", 0.2314, 0.7864, 0.5398], ["O", 0.9789, 0.2625, 0.5031], ["O", 0.5742, 0.1489, 0.187], ["O", 0.3737, 0.7306, 0.0397], ["O", 0.8799, 0.1681, 0.0379], ["O", 0.9988, 0.0041, 0.1019], ["O", 0.019, 0.0398, 0.3982], ["Al", 0.0393, 0.0441, 0.7083], ["Al", 0.4813, 0.7074, 0.4044], ["Al", 0.9266, 0.1217, 0.4811], ["Al", 0.6158, 0.0148, 0.139], ["O", 0.0827, 0.9026, 0.6763], ["O", 0.9346, 0.5272, 0.1769], ["Al", 0.491, 0.7641, 0.1285], ["Al", 0.8437, 0.9947, 0.0794], ["O", 0.4975, 0.9199, 0.1129], ["Al", 0.2225, 0.3753, 0.2108], ["O", 0.6224, 0.7144, 0.0777], ["Al", 0.7553, 0.9742, 0.3621], ["O", 0.5359, 0.3045, 0.7576], ["O", 0.2748, 0.4292, 0.3453], ["O", 0.5688, 0.8597, 0.637], ["Al", 0.2918, 0.1056, 0.5911], ["La", 0.0802, 0.8479, 0.9284], ["O", 0.7761, 0.4245, 0.553], ["Al", 0.8536, 0.5169, 0.8702], ["O", 0.0494, 0.6941, 0.0559], ["O", 0.9487, 0.6899, 0.5237], ["La", 0.9259, 0.3181, 0.1951], ["O", 0.121, 0.4098, 0.6304], ["O", 0.6675, 0.1607, 0.6084], ["O", 0.4962, 0.6432, 0.8665], ["O", 0.3016, 0.9737, 0.7003], ["Al", 0.43, 0.1944, 0.2003], ["O", 0.0157, 0.0434, 0.8587], ["O", 0.6141, 0.9982, 0.4009], ["O", 0.4365, 0.8513, 0.4438], ["Al", 0.356, 0.9812, 0.0654], ["Al", 0.8848, 0.3812, 0.4631], ["Al", 0.796, 0.7194, 0.4653], ["O", 0.4063, 0.6085, 0.4935], ["O", 0.7647, 0.6841, 0.6205], ["O", 0.9824, 0.477, 0.9436], ["La", 0.1769, 0.5692, 0.4987], ["O", 0.5391, 0.0596, 0.7802], ["O", 0.1094, 0.6443, 0.6842], ["O", 0.6271, 0.7157, 0.4533], ["O", 0.7476, 0.9684, 0.7692], ["Al", 0.3835, 0.3305, 0.7636]]}, "structure_after_r2scan": {"lattice_angstrom": [[11.576, 0.188, -0.237], [0.188, 11.714, 0.036], [-0.237, 0.036, 11.469]], "sites_fractional": [["O", 0.806, 0.3403, 0.3295], ["O", 0.9041, 0.0847, 0.631], ["O", 0.9284, 0.7719, 0.7922], ["O", 0.0939, 0.6646, 0.337], ["Al", 0.021, 0.1117, 0.9927], ["O", 0.903, 0.5391, 0.7366], ["O", 0.1298, 0.2046, 0.0009], ["Al", 0.7409, 0.1772, 0.9672], ["Al", 0.8138, 0.8511, 0.8442], ["Al", 0.5948, 0.9152, 0.7831], ["O", 0.0997, 0.2807, 0.2336], ["Al", 0.5209, 0.166, 0.6703], ["Al", 0.3948, 0.0338, 0.8167], ["O", 0.3648, 0.1883, 0.7125], ["Al", 0.7691, 0.1024, 0.7013], ["O", 0.4538, 0.08, 0.5549], ["Al", 0.7508, 0.5179, 0.6567], ["Al", 0.6198, 0.7134, 0.6108], ["Al", 0.2276, 0.853, 0.6849], ["Al", 0.9545, 0.6697, 0.6824], ["O", 0.7953, 0.1148, 0.3983], ["O", 0.7023, 0.0428, 0.0155], ["O", 0.4458, 0.7101, 0.2565], ["O", 0.439, 0.2427, 0.34], ["Al", 0.2885, 0.8813, 0.4398], ["Al", 0.6318, 0.6741, 0.9269], ["O", 0.7718, 0.6083, 0.9581], ["O", 0.1761, 0.4922, 0.1205], ["O", 0.4793, 0.3708, 0.515], ["O", 0.8613, 0.8726, 0.9926], ["O", 0.4587, 0.8913, 0.8626], ["Al", 0.464, 0.5029, 0.5882], ["O", 0.1341, 0.143, 0.6493], ["La", 0.233, 0.7137, 0.1847], ["La", 0.0382, 0.8497, 0.4597], ["O", 0.3387, 0.071, 0.1924], ["Al", 0.3954, 0.7548, 0.8858], ["Al", 0.0422, 0.5457, 0.0727], ["O", 0.2288, 0.904, 0.0613], ["O", 0.3246, 0.2876, 0.1253], ["O", 0.8244, 0.8687, 0.444], ["O", 0.3503, 0.464, 0.6814], ["O", 0.834, 0.666, 0.3287], ["O", 0.2553, 0.2428, 0.503], ["Al", 0.3569, 0.3253, 0.4311], ["La", 0.6338, 0.2435, 0.4135], ["O", 0.2442, 0.0186, 0.4685], ["O", 0.2944, 0.337, 0.8793], ["O", 0.3498, 0.0924, 0.9541], ["O", 0.6763, 0.7917, 0.8444], ["La", 0.1534, 0.0689, 0.2664], ["Al", 0.274, 0.2315, 0.9857], ["Al", 0.6621, 0.3283, 0.8349], ["La", 0.8203, 0.7162, 0.1286], ["O", 0.5927, 0.5664, 0.6411], ["La", 0.1377, 0.4721, 0.8069], ["O", 0.6756, 0.3091, 0.9861], ["O", 0.2578, 0.7768, 0.8157], ["O", 0.9933, 0.4742, 0.4209], ["O", 0.203, 0.8636, 0.3128], ["Al", 0.967, 0.5877, 0.3289], ["Al", 0.1187, 0.2686, 0.5649], ["O", 0.7315, 0.4493, 0.7976], ["Al", 0.5245, 0.9535, 0.5077], ["O", 0.7575, 0.9552, 0.2071], ["O", 0.7586, 0.2017, 0.8161], ["O", 0.2329, 0.7883, 0.5463], ["O", 0.9785, 0.2596, 0.4941], ["O", 0.5694, 0.1489, 0.1804], ["O", 0.3768, 0.7311, 0.0358], ["O", 0.8797, 0.1637, 0.0363], ["O", 0.0042, 0.0069, 0.108], ["O", 0.0106, 0.0357, 0.3986], ["Al", 0.0393, 0.0476, 0.7088], ["Al", 0.4831, 0.7086, 0.4039], ["Al", 0.9229, 0.1226, 0.4799], ["Al", 0.6165, 0.0154, 0.1379], ["O", 0.0829, 0.9069, 0.6767], ["O", 0.9401, 0.5352, 0.1816], ["Al", 0.4934, 0.767, 0.1272], ["Al", 0.8481, 0.9971, 0.0826], ["O", 0.4984, 0.9214, 0.1144], ["Al", 0.2177, 0.3729, 0.2098], ["O", 0.6251, 0.7186, 0.0769], ["Al", 0.7508, 0.9765, 0.3656], ["O", 0.5338, 0.3049, 0.757], ["O", 0.2698, 0.4234, 0.3475], ["O", 0.5728, 0.8594, 0.6347], ["Al", 0.2922, 0.1036, 0.5899], ["La", 0.0864, 0.8452, 0.9227], ["O", 0.7772, 0.4188, 0.5494], ["Al", 0.8498, 0.5122, 0.875], ["O", 0.0549, 0.6923, 0.0516], ["O", 0.9513, 0.6903, 0.5288], ["La", 0.9145, 0.3278, 0.1778], ["O", 0.1208, 0.3992, 0.6321], ["O", 0.6605, 0.1614, 0.6059], ["O", 0.5008, 0.6506, 0.8579], ["O", 0.3034, 0.9817, 0.7019], ["Al", 0.4261, 0.1896, 0.2028], ["O", 0.0157, 0.0409, 0.8592], ["O", 0.6078, 0.9937, 0.3947], ["O", 0.4341, 0.8498, 0.4433], ["Al", 0.3532, 0.9833, 0.0713], ["Al", 0.886, 0.3825, 0.4574], ["Al", 0.7971, 0.7221, 0.4678], ["O", 0.4086, 0.6101, 0.4881], ["O", 0.7694, 0.6766, 0.6224], ["O", 0.9761, 0.4674, 0.9574], ["La", 0.1811, 0.5646, 0.514], ["O", 0.5408, 0.0611, 0.7824], ["O", 0.1072, 0.6296, 0.6974], ["O", 0.6299, 0.7158, 0.4538], ["O", 0.7494, 0.9683, 0.766], ["Al", 0.3812, 0.3337, 0.7578]]}, "run_times": ["r²SCAN and HSE06 on the channel in our DFT code, 2 runs (3 to 12 atoms): 24 to 45 s each on 16 vCPUs (AMD EPYC, Intel Xeon).", "melt and quench of the film with PET-MAD, 16 runs (147 atoms): 1,744 to 4,597 s each on 4 vCPUs (AMD EPYC).", "relaxation of the sheet on the film with PET-MAD and D3, 16 runs (183 atoms): 332 to 1,284 s each on 4 vCPUs (AMD EPYC, Intel Xeon).", "r²SCAN+rVV10 relaxation of the stack in our DFT code, 16 runs (183 atoms): 75 to 188 s each on 16 vCPUs (AMD EPYC, Intel Xeon).", "melt, quench and vibrations of the glass with PET-MAD, on its energy's gradient, 6 runs (115 atoms): 4,424 to 4,764 s each on 4 vCPUs (AMD EPYC).", "r²SCAN relaxation of the glass in our DFT code, 6 runs (115 atoms): 152 to 346 s each on 16 vCPUs (Intel Xeon).", "levels of the glass in our DFT code, once with HSE06 and twice with dielectric-dependent PBE0, 6 runs (115 atoms): 181 to 581 s each on 16 vCPUs (AMD EPYC, Intel Xeon)."]}